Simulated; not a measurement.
{"formula": "SnSe2", "space_group": "P6_3mc", "property": "effective masses", "method": {"name": "r²SCAN+rVV10 without spin–orbit coupling or phonons, as the bare bands' conductivity masses, averaged over each edge's carriers at 300 K", "program": "The DFT code and BoltzTraP2 26.3.1", "known_error": "In our tests against HSE06 with spin–orbit coupling, r²SCAN's mean masses were 8% off for the electrons of 12 semiconductors and 13% off for the holes of nine, which were mostly too light."}, "notes": ["A carrier's mass is the harmonic mean over directions.", "The distance to the next band is the least at one k-point, among the states within 0.1 eV of the edge.", "Spin–orbit coupling on its heavy atoms can change the masses markedly.", "Coordinates of k are in the reciprocal axes of the conventional cell."], "caution": "Some of these results are doubtful; see the notes after them.", "values": {"electron_mass_mₑ": 0.31, "electron_masses_by_direction_mₑ": {"in the ab plane": 0.29, "along c": 0.37}, "electron_density_of_states_mass_mₑ": 0.7, "effective_density_of_conduction_states_at_300_K_per_cm3": 1.5e+19, "conduction_bottom_at": "M", "distance_to_the_next_conduction_band_eV": 0.4, "hole_mass_mₑ": 1.4, "hole_masses_by_direction_mₑ": {"in the ab plane": 1.6, "along c": 1.1}, "hole_density_of_states_mass_mₑ": 6.2, "effective_density_of_valence_states_at_300_K_per_cm3": 3.9e+20, "valence_top_at": "near k = (0.1, 0.1, 0)", "distance_to_the_next_valence_band_eV": 0.0}, "measured": ["Measured on SnSe2 (trigonal, P-3m1): electron mass 2.9 m_e (density-of-states).", "Measured on SnSe2 (trigonal, P-3m1): electron mass 0.4 m_e.", "Measured on SnSe2 (P-3m1): electron mass 0.4 m_e (single crystal, effective mass, n-type, uncertainty 0.2)."], "structure": {"cell": {"a": 3.825, "c": 12.457}, "sites": [["Sn", "2b", "1/3", "2/3", 0], ["Se", "2a", 0, 0, 0.1267], ["Se", "2b", "1/3", "2/3", 0.3735]], "relaxed_in": "r²SCAN+rVV10", "starting_structure": "a calculated one from the Alexandria database"}, "ground_state": {"method": "r²SCAN+rVV10", "program": "dft", "energy_above_hull_meV_per_atom": 0, "magnetic_order": "none"}, "notes_on_the_results": {"notes": ["HSE06 puts the valence top near k = (0.14, 0, 0), so the holes' masses may differ from these.", "The remaining notes are on the crystal's structure and ground state.", "At its size, the gap in r²SCAN+rVV10 is typically 20 to 40% too narrow, by our tests, and can be under half the real one."]}, "run_times": {"this_property": ["r²SCAN+rVV10 single point with band energies, 2 runs (6 atoms, 192 k-points): 9 s (bands at 1 k-point) and 13 s (bands at 48 k-points) on 4 vCPUs (AMD EPYC).", "r²SCAN+rVV10 single point with band energies, 5 runs (6 atoms, 192 k-points): from 8 s (bands at 249 k-points) to 15 s (bands at 320 k-points) on 16 vCPUs (AMD EPYC), summing to 54 s.", "BoltzTraP2, band interpolation and Boltzmann transport (6 atoms, 7 bands, 652 irreducible k-points): 53 s on 4 vCPUs (Intel Xeon).", "Together these used 19 vCPU-minutes."]}}